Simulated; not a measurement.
{"formula": "Rb2PdMoS4", "space_group": "Fddd", "property": "effective masses", "method": {"name": "r²SCAN+rVV10 without spin–orbit coupling or phonons, as the bare bands' conductivity masses, averaged over each edge's carriers at 300 K", "program": "The DFT code and BoltzTraP2 26.3.1"}, "notes": ["A carrier's mass is the harmonic mean over directions.", "The distance to the next band is the least at one k-point, among the states within 0.1 eV of the edge.", "Coordinates of k are in the reciprocal axes of the conventional cell."], "caution": "Some of these results are doubtful; see the notes after them.", "structure": {"origin_choice": 2, "cell": {"a": 5.571, "b": 13.286, "c": 23.217}, "sites": [["Rb", "16g", 0.125, 0.125, 0.3016], ["Pd", "8a", 0.125, 0.125, 0.125], ["Mo", "8b", 0.125, 0.125, 0.625], ["S", "32h", 0.0999, 0.275, 0.8194]], "relaxed_in": "r²SCAN+rVV10", "starting_structure": "a calculated one from the Alexandria database"}, "values": {"electron_mass_mₑ": 2.8, "electron_masses_by_direction_mₑ": {"along b": 1.7, "along a": 3.6, "along c": 5.2}, "electron_density_of_states_mass_mₑ": 2.6, "effective_density_of_conduction_states_at_300_K_per_cm3": 1e+20, "conduction_bottom_at": "Γ", "distance_to_the_next_conduction_band_eV": 0.0, "hole_mass_mₑ": 1.7, "hole_masses_by_direction_mₑ": {"along a": 1.3, "along c": 1.4, "along b": 3.5}, "hole_density_of_states_mass_mₑ": 2.5, "effective_density_of_valence_states_at_300_K_per_cm3": 9.9e+19, "valence_top_at": "near k = (0.56, 0, 0)", "distance_to_the_next_valence_band_eV": 0.24}, "ground_state": {"method": "r²SCAN+rVV10", "program": "dft", "energy_above_hull_meV_per_atom": 24, "magnetic_order": "none"}, "notes_on_the_results": {"notes": ["The gap of these bands, 0.76 eV, is well under HSE06's with spin–orbit coupling, 1.31, so their edges may be other states than the real ones, or have other shapes.", "The remaining notes are on the crystal's structure and ground state.", "At its size, the gap in r²SCAN+rVV10 is typically 20 to 40% too narrow, by our tests, and can be under half the real one."], "on_the_method": {"known_error": "These bands' gap is far from HSE06's, which our tests don't cover, and a light band's mass can then be off by a factor of two or more."}}, "run_times": {"this_property": ["r²SCAN+rVV10 single point with band energies, 5 runs (16 atoms, 81 k-points): from 8 s (bands at 42 k-points) to 23 s (bands at 320 k-points) on 16 vCPUs (AMD EPYC), summing to 85 s.", "BoltzTraP2, band interpolation and Boltzmann transport (16 atoms, 6 bands, 385 irreducible k-points): 4 s on 4 vCPUs (Intel Xeon).", "Together these used 23 vCPU-minutes."]}}